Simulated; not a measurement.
{"formula": "Sc6AlSb2", "space_group": "P-62m", "property": "plasma frequency and Fermi velocity", "method": {"name": "r²SCAN", "program": "The DFT code and BoltzTraP2 26.3.1", "known_error": "In our tests on 28 metals, its plasma frequencies missed the measured ones by 13% in the median and were mostly too high, most of all in the magnets Fe and FeSn, at 1.7 and 2.6 times the measured."}, "notes": ["BoltzTraP2 interpolated the bands from 108 irreducible k-points. The sums over the Fermi surface are at 300 K, without spin–orbit coupling. The plasma frequency is Drude's, unscreened. All electrons are taken to have one mean free path λ, which isn't calculated. Correlations that make electrons heavier are left out.", "These are the figures of the magnetic order that is given, and can change much with that order.", "The remaining notes are on the crystal's structure and ground state.", "r²SCAN can give a metal moments that are too large, or that the real one lacks, and can choose the wrong order."], "structure": {"cell": {"a": 7.587, "c": 4.208}, "sites": [["Sc", "3f", 0.4058, 0, 0], ["Sc", "3g", 0.7581, 0, 0.5], ["Al", "1a", 0, 0, 0], ["Sb", "2d", "1/3", "2/3", 0.5]], "relaxed_in": "r²SCAN", "starting_structure": "a calculated one from the Alexandria database"}, "values": {"plasma_frequency_eV": 1.7, "rms_fermi_velocity_1e5_m_per_s": 1.99, "resistivity_times_mean_free_path_1e-16_ohm_m2": 38.3, "lowest_plasma_frequency_eV": 1.45, "highest_plasma_frequency_eV": 2.11, "resistivity_times_mean_free_path_along_best_axis_1e-16_ohm_m2": 25.8, "resistivity_times_mean_free_path_along_worst_axis_1e-16_ohm_m2": 50.7, "spin_polarisation_of_current_percent": -24}, "ground_state": {"method": "r²SCAN", "program": "dft", "energy_above_hull_meV_per_atom": 28, "magnetic_order": "ferromagnetic"}, "notes_on_the_results": {"notes": ["The plasma frequency is 1.45 eV in the ab plane and 2.11 along c, with a root mean square of 1.70.", "The resistivity times λ is 50.7 × 10⁻¹⁶ Ω m² in the ab plane and 25.8 along c, with a harmonic mean of 38.3.", "The mean plasma frequency is 1.04 eV for the majority spin and 1.34 eV for the minority spin, which add in squares. In these sums the two spins have 0.14 and 0.50 states per eV and atom, with root-mean-square velocities of 2.59 and 1.78 × 10⁵ m/s. With one relaxation time, the current's spin polarisation is 24%, in favour of the minority spin."]}, "run_times": {"this_property": ["r²SCAN single point with band energies, 3 runs (9 atoms, 576 k-points, spin-polarised): from 20 s (bands at 42 k-points) to 50 s (bands at 320 k-points) on 16 vCPUs (AMD EPYC), summing to 1.7 min.", "BoltzTraP2, band interpolation and Boltzmann transport, 2 runs (9 atoms, 12 bands): 5 s (42 irreducible k-points) and 6 s (108 irreducible k-points) on 4 vCPUs (AMD EPYC).", "Together these used 28 vCPU-minutes."]}}